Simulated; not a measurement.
{"formula": "Sc2RuAu", "space_group": "P4/mmm", "property": "barrier to an atom's migration", "of": {"atom": "Sc", "mechanism": "vacancy", "path": "the easiest"}, "method": {"name": "r²SCAN in a supercell, on paths from nudged elastic bands in the learned potential PET-MAD", "program": "The DFT code, with UPET 0.3.1 and ASE 3.30 for the paths", "known_error": "For vacancies in eight pure metals in our tests, plain r²SCAN missed measured barriers by 0.12 eV on average."}, "notes": ["The barrier is the least energy, above the lowest form of one isolated vacancy, at which the hops that were found join into an endless path. The energy to make the vacancy, its binding to other defects, and zero-point motion are left out.", "The supercell has 64 atoms and repeats every 11.4 Å, with the crystal's lattice held. The vacancy is neutral, since the crystal is a metal.", "The potential's own figures and the size corrections come from structures that the learned potential PET-MAD relaxed and DFT didn't. The potential was trained on r²SCAN.", "Each energy has its own size correction, for the strain between the defect and its periodic copies, which the potential finds in a cell of 256 atoms.", "Fixed settings of the search for hops, unless a run says otherwise: BFGS relaxes the defect's forms to 0.015 eV/Å or for 150 steps, whichever comes first. Each hop is first relaxed halfway along, in up to 5 of the roomiest ways past the atoms in between. Only hops that may bear on a barrier, and a few more, get a band, by one of those ways. Another way gets one only if its middle lies below that band's top, so a lower way can be missed. A band starts with 5 to 9 images between its ends, and has springs of 1 eV/Å² and the improved tangent. FIRE moves it to 0.3 eV/Å or for 25 steps, and then, with its top image climbing and looser limits for the others, to 0.04 eV/Å or for 80 steps. A band that passes a resting place is split there. A top image that hasn't settled is then moved on its own, by BFGS. A hop is given up if its ends relax to other places, if over 0.12 eV/Å is left on its top image, or if an atom jumps over 2.2 Å between images. In a larger cell BFGS relaxes each form and saddle to 0.01 eV/Å or for 110 steps, with a saddle kept from moving along its unstable mode, or along its band if none is found. It counts as lost there if its fastest atom's distance to one of its 4 nearest neighbours changes by over 0.3 Å. Any band still running 120 minutes into the search is stopped, and so is any relaxation at 180 minutes.", "Fixed settings of the denser bands in PET-MAD: up to 12 hops that still have no saddle, and may decide the easiest path or the barrier that was asked for, get such bands from two starts, and keep the lower. Those have 7 to 35 images between their ends, whatever number the run has set, and springs of 5 eV/Å². FIRE moves them whole for up to 250 steps, and only then do their top images climb, by BFGS. They are given up 220 minutes into the search, and in this potential the search's other two limits on time are 180 minutes longer than usual.", "Fixed settings of DFT's correction of a hop: it takes up to 10 quasi-Newton steps, which start from the potential's force constants and move no atom over 0.2 Å. They end once the next is predicted to change the energy by under 0.02 eV, or 0.06 after the last that is allowed, and that change is added. A saddle whose first forces reach 0.15 eV/Å (rms) is also tested by a step off it, if any step is left.", "The values leave out spin–orbit coupling."], "caution": "The crystal's structure or ground state is in some doubt; see the notes after the results.", "values": {"barrier_eV": 0.99, "path_crosses_the_crystal": "in the ab plane", "hops_calculated_in_DFT": [{"between": "two Sc sites", "length_Å": 3.25, "direction": "along ⟨110⟩", "saddle_above_the_lowest_form_eV": 0.99}, {"between": "two Sc sites", "length_Å": 3.36, "direction": "along c", "saddle_above_the_lowest_form_eV": 1.13}], "neighbours_of_the_moving_atom": {"at_the_limiting_saddle": "2 Ru at 2.50 Å and 2 Au at 2.74 Å", "nearest_other_atom_there": "Sc at 3.51 Å", "nearest_Ru_there_had_they_not_moved": "2.22 Å", "nearest_Ru_when_it_is_on_its_lattice_site": "4 at 2.84 Å"}, "size_correction_in_the_barrier_eV": 0.09, "by_the_learned_potential_alone": {"barrier_eV": 1.16, "energies_along_the_limiting_hop_without_size_correction_eV": [0.0, 0.24, 0.79, 1.08, 0.79, 0.24, 0.0], "limiting_hop_bows_by_Å": 0.1}}, "structure": {"cell": {"a": 4.59, "c": 3.357}, "sites": [["Sc", "2e", 0, 0.5, 0.5], ["Ru", "1a", 0, 0, 0], ["Au", "1c", 0.5, 0.5, 0]], "relaxed_in": "r²SCAN", "starting_structure": "a calculated one from the Alexandria database"}, "ground_state": {"method": "r²SCAN", "program": "dft", "energy_above_hull_meV_per_atom": 71, "magnetic_order": "none"}, "notes_on_the_results": {"notes": ["For the lowest vacancy and the other saddle, DFT's energy is that of a structure which the potential relaxed and DFT didn't, since DFT's forces on it were already small. Only hops between Sc's own sites were tried, though in an alloy a path through another element's may be lower.", "On the potential's vacancy and saddle, r²SCAN found forces of 0.06 eV/Å (rms). Relaxing the saddle in r²SCAN moved atoms by up to 0.06 Å. That took 1 step for the saddle.", "Joining hops into one network in all three directions takes 1.13 eV, by a calculation that rests partly on structures which only the potential relaxed.", "In the supercell the potential has 1.08 eV for the saddle that limits its own easiest path, and on the same structures, with no atom moved, a second potential, PET-OMat, has 1.04 eV.", "The search follows a limited number of forms and hops, and can miss a lower path. Of 5 candidate hops, 2 were followed to a saddle. The search dropped 3 of the 5 beforehand, for lying over about 5 eV halfway or for sliding to another resting place.", "The remaining notes are on the crystal's structure and ground state.", "The crystal lies 71 meV per atom above another structure of this formula, one from Alexandria in space group P4/mmm too but with its atoms arranged differently."]}, "run_times": {"this_property": ["The learned potential PET-MAD, relaxations and nudged elastic bands for a vacancy's hops, then single points of the smaller cell in PET-OMat (63 atoms, at least 2 paths, minima and saddles relaxed again with 255 atoms): 4.2 min on 16 vCPUs (AMD EPYC).", "The learned potential PET-MAD, finite-difference Hessian to precondition DFT's steps, 3 runs (63 atoms): 36 to 39 s each on 4 vCPUs (Intel Xeon), summing to 1.9 min.", "r²SCAN single point, 4 runs (63 atoms, 75 k-points): 85 s to 2.2 min each on 16 vCPUs (Intel Xeon), summing to 7.2 min.", "Together these used 3.2 vCPU-hours."]}}